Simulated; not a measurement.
{"formula": "C12H40As2Mn3N8S8", "space_group": "P-1", "property": "altermagnetism and spin splitting", "method": {"name": "r²SCAN+rVV10", "program": "dft", "known_error": "Its classing of a given order agreed with a second analysis for all 137 antiferromagnets in our tests, so it is as sure as the calculated order and structure."}, "notes": ["The remaining notes are on the crystal's structure and ground state.", "Without a U, the gap in r²SCAN+rVV10 of a compound with moments on an open d shell can be several times too narrow.", "r²SCAN+rVV10 can choose the wrong magnetic order, or give one to a crystal that really has none."], "structure": {"cell": {"a": 6.904, "b": 10.341, "c": 10.661, "alpha": 87.32, "beta": 87.09, "gamma": 87.47}, "sites": [["N", "2i", 0.1621, 0.1825, 0.9442], ["N", "2i", 0.2189, 0.7967, 0.4409], ["N", "2i", 0.2399, 0.8563, 0.0196], ["N", "2i", 0.3018, 0.7066, 0.6821], ["H", "2i", 0.0122, 0.7378, 0.1976], ["H", "2i", 0.029, 0.6609, 0.5192], ["H", "2i", 0.0734, 0.3798, 0.8994], ["H", "2i", 0.1022, 0.8412, 0.3993], ["H", "2i", 0.1161, 0.4816, 0.6789], ["H", "2i", 0.125, 0.7125, 0.9211], ["H", "2i", 0.1718, 0.6987, 0.7315], ["H", "2i", 0.2233, 0.2162, 0.0214], ["H", "2i", 0.1919, 0.5964, 0.4022], ["H", "2i", 0.2709, 0.1679, 0.8778], ["H", "2i", 0.2636, 0.5238, 0.0449], ["H", "2i", 0.2626, 0.408, 0.559], ["H", "2i", 0.305, 0.8693, 0.1019], ["H", "2i", 0.3321, 0.8018, 0.3761], ["H", "2i", 0.3442, 0.871, 0.9493], ["H", "2i", 0.3641, 0.4406, 0.7028], ["H", "2i", 0.3551, 0.6284, 0.1516], ["H", "2i", 0.4111, 0.6861, 0.7421], ["H", "2i", 0.4638, 0.6109, 0.5446], ["H", "2i", 0.4495, 0.6296, -0.0065], ["Mn", "1a", 0, 0, 0], ["Mn", "2i", 0.3081, 0.9098, 0.6014], ["C", "2i", 0.0188, 0.2819, 0.8993], ["C", "2i", 0.1666, 0.7249, 0.0174], ["C", "2i", 0.179, 0.6616, 0.4807], ["C", "2i", 0.2616, 0.4772, 0.6333], ["C", "2i", 0.3137, 0.6118, 0.5828], ["C", "2i", 0.3174, 0.6206, 0.0537], ["As", "2i", 0.247, 0.1304, 0.296], ["S", "2i", 0.0121, 0.9697, 0.7476], ["S", "2i", 0.2346, 0.325, 0.2195], ["S", "2i", 0.2984, 0.133, 0.4964], ["S", "2i", 0.4948, 0.0135, 0.2219]], "relaxed_in": "r²SCAN+rVV10", "starting_structure": "a measured one from the Crystallography Open Database"}, "values": {"is_altermagnet": false, "largest_spin_moment_within_a_sphere_μB": 4.16}, "ground_state": {"method": "r²SCAN+rVV10", "program": "dft", "energy_above_hull_meV_per_atom": 67, "magnetic_order": "antiferromagnetic"}, "notes_on_the_results": {"notes": ["In the calculated order, spins are opposed in all of the Mn2–Mn2 pairs at 3.83 Å and in all of the Mn1–Mn2 pairs at 4.77 Å. An element's sites are numbered as they come in the structure. The real crystal's pattern can be another.", "It isn't an altermagnet, since a translation takes one spin's atoms to the other's, which makes the two spins' bands the same at every k-point. None of the orders that were searched is one."]}}